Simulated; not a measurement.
{"formula": "Sr8AsN4", "space_group": "C2/m", "property": "electric field gradients and quadrupole couplings", "method": {"name": "r²SCAN+rVV10", "program": "dft", "known_error": "In our tests on 74 crystals, none a known magnet or with a U, 83 quadrupole couplings lay typically 10% from the measured ones, but small ones can be far off, and in four salts with nearly degenerate d orbitals Fe's Mössbauer splittings were mostly 1.6 to 3 times too large."}, "notes": ["The gradients are for atoms at rest. Vzz is the tensor's principal value of largest size. A coupling is the size of eQVzz/h, for the isotope's tabulated quadrupole moment Q (Stone, IAEA, INDC(NDS)-0833, 2021). A site's number counts its element's sites in the structure's order.", "The gradients are those of the magnetic state, whose order, uneven filling of the orbitals or slight distortion can give a site a gradient or an asymmetry that the structure's symmetry forbids. Where it makes a site's atoms differ, the largest is given. An NQR line leaves out the hyperfine field of that order, which would split it."], "caution": "The crystal's structure or ground state is in some doubt; see the notes after the results.", "structure": {"cell": {"a": 13.339, "b": 7.63, "c": 9.672, "beta": 131.18}, "sites": [["Sr", "4i", 0.0055, 0, 0.3272], ["Sr", "4i", 0.4888, 0, 0.3068], ["Sr", "8j", 0.2409, 0.2387, 0.311], ["As", "2a", 0, 0, 0], ["N", "4h", 0, 0.2573, 0.5], ["N", "4i", 0.2694, 0, 0.5364]], "relaxed_in": "r²SCAN+rVV10", "starting_structure": "a calculated one from the Alexandria database"}, "values": {"sites": {"Sr1": {"Vzz_1e21_V_per_m2": -6.59, "asymmetry": 0.52, "isotope": "87Sr", "quadrupole_coupling_size_MHz": 48.6, "highest_NQR_line_MHz": 7.92}, "Sr2": {"Vzz_1e21_V_per_m2": 5.0, "asymmetry": 0.51, "isotope": "87Sr", "quadrupole_coupling_size_MHz": 36.9, "highest_NQR_line_MHz": 6.01}, "Sr3": {"Vzz_1e21_V_per_m2": -6.15, "asymmetry": 0.8, "isotope": "87Sr", "quadrupole_coupling_size_MHz": 45.3, "highest_NQR_line_MHz": 7.16}, "As": {"Vzz_1e21_V_per_m2": -17.1, "asymmetry": 0.05, "Vzz_axis": "at 41° to its shortest bond (to Sr)", "isotope": "75As", "quadrupole_coupling_size_MHz": 128, "highest_NQR_line_MHz": 64.2}, "N1": {"Vzz_1e21_V_per_m2": 1.67, "asymmetry": 0.15, "isotope": "14N", "quadrupole_coupling_size_MHz": 0.827, "highest_NQR_line_MHz": 0.65}, "N2": {"Vzz_1e21_V_per_m2": 0.9, "asymmetry": 0.12, "isotope": "14N", "quadrupole_coupling_size_MHz": 0.443, "highest_NQR_line_MHz": 0.346}}}, "ground_state": {"method": "r²SCAN+rVV10", "program": "dft", "energy_above_hull_meV_per_atom": 52, "magnetic_order": "ferromagnetic", "kind_of_order_is_decided_in_this_method": false}, "notes_on_the_results": {"notes": ["By Löwdin's projections, As's p orbital along the axis of Vzz holds 1.43 electrons, and the two across it 1.30 each on average. These counts move charge from anions to cations, so they compare only between sites with like neighbours, and to about 0.03 electron. In our tests an imbalance of under 0.2 electron followed the gradient poorly.", "At Sr1, Sr2, Sr3, N1 and N2, a coarser mesh of k-points may change the gradient by up to a quarter, or by 0.04 × 10²¹ V/m² where it is small.", "The remaining notes are on the crystal's structure and ground state.", "The magnetic order is undecided, since no order with opposed spins was tried. DFT often gives a metal weak moments that the real one lacks, so this one's may not be real."]}, "run_times": {"this_property": ["r²SCAN+rVV10 single point with electric field gradients, 2 runs (13 atoms, spin-polarised): 68 s (240 k-points) and 1.9 min (567 k-points) on 16 vCPUs (AMD EPYC).", "r²SCAN+rVV10 single point (13 atoms, 240 k-points, spin-polarised): 96 s on 16 vCPUs (AMD EPYC).", "Together these used 74 vCPU-minutes."]}}